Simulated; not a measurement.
{"formula": "Mg12In3Ga", "space_group": "P4/mmm", "property": "Bader charges", "method": {"name": "r²SCAN, with Bader's analysis of the density", "program": "our DFT code", "known_error": "In our tests on over 100 crystals, our DFT code's and VASP's mean charges of an element differed by 0.01 e in the median, and by about 0.3 e at most, in perchlorates, where our DFT code's match a calculation with all the electrons."}, "notes": ["Sites are numbered by element in the order of the structure's list, and are given only where an element's atoms differ by 0.05 e or more.", "A Bader charge is not an oxidation state: in a salt it's usually smaller, and in an alloy it also counts how the atoms share the space.", "Our own script averages the atoms' charges, and gives any maximum of the density on a bond between two like atoms of a non-metal or metalloid to those atoms.", "Electrons between the atoms, as in an electride, count as an atom's unless the density has a maximum there."], "structure": {"cell": {"a": 4.431, "c": 17.679}, "sites": [["Mg", "1a", 0, 0, 0], ["Mg", "1b", 0, 0, 0.5], ["Mg", "2g", 0, 0, 0.2542], ["Mg", "4i", 0, 0.5, 0.127], ["Mg", "4i", 0, 0.5, 0.3815], ["In", "1c", 0.5, 0.5, 0], ["In", "2h", 0.5, 0.5, 0.2537], ["Ga", "1d", 0.5, 0.5, 0.5]], "relaxed_in": "r²SCAN", "starting_structure": "a calculated one from the Alexandria database"}, "values": {"mean_charges_e": {"Mg": 1.12, "In": -3.34, "Ga": -3.45}, "charges_of_unlike_sites_e": {"Mg1": 1.16, "Mg2": 0.79, "Mg3": 1.17, "Mg4": 1.13, "Mg5": 1.17, "In1": -3.41, "In2": -3.31}, "mean_basin_volumes_Å3": {"Mg": 10.9, "In": 55.2, "Ga": 51.1}}, "ground_state": {"method": "r²SCAN", "program": "our DFT code", "energy_above_hull_meV_per_atom": 12, "magnetic_order": "none"}, "run_times": {"this_property": ["Our DFT code, r²SCAN single point with Bader charges (16 atoms, 676 k-points): 19 s on 16 vCPUs (AMD EPYC)."]}}